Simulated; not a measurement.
{"formula": "Ba2YCr2F11", "space_group": "P3_2", "property": "orbital make-up of the electronic states", "method": {"name": "r²SCAN+U (U = 1 eV on Cr), with Löwdin's projections of the states", "program": "our DFT code", "known_error": "In our tests on eleven compounds of Cr to Ni, VASP's U, which acts on other orbitals than our DFT code's, gave the d states 1 to 9 points more of the valence edge, in one made the lowest empty state another band's, and moved the d states' centre up by up to 0.4 eV and the anion's p down by up to 0.6 in the five where those were compared, while another choice of orbitals often changes a share by 10 to 60% of itself."}, "notes": ["Our DFT code projects the states on free atoms' orbitals, made orthogonal by Löwdin's method, and our own script averages over energy, so counts and shares are approximate.", "A shell's centre is the mean energy of the middle 80% of its filled states, over all its element's atoms, and its marks are the means around their 10% and 90% points. Its count includes its share of the bonds, so a formally empty shell has one too.", "What a shell has below the lowest energy that is counted, as in the 2s bands of N, O and F, is left out, so its count can be short.", "Energies are from the valence-band top, and states are counted down to −12 eV, or −17 for Ba 5p. A shell may have gaps between its marks, so its centre is a mean and needn't be a level. Weight in a distant band can pull a mark far out, and the centre too.", "The U lowers the filled states of the shell that it acts on and raises the empty ones, so these figures depend on its size.", "The shares of the highest filled and the lowest empty state are means over any states that are degenerate with them. Those within 0.3 eV can differ, since a flatter band nearby can outweigh that state.", "The rest of the states lies in shells that aren't named, such as most elements' outer s, or in no orbital, as between the atoms. Most metals' empty p shells aren't projected on, so their neighbours' counts and shares take in part of that weight.", "The empty d shell of Ba is projected on for the shares, and not for the counts.", "The d shells of Ba and Y are wide enough to take in part of the neighbours' states, so their weight in the filled states can be too high.", "These states are calculated without spin–orbit coupling, which would split Ba 5p.", "The remaining notes are on the crystal's structure and ground state.", "In our tests on five chlorides and bromides, the gap in r²SCAN with a U was up to 1.5 eV too narrow. We have tested no fluoride, whose gap may be several eV too narrow.", "r²SCAN+U can choose the wrong magnetic order, or give one to a crystal that really has none."], "caution": "The crystal's structure or ground state is in some doubt; see the notes after the results.", "values": {"filled_shells": {"Ba 5p": {"electrons_per_atom": 5.9, "centre_eV": -12.33, "lower_mark_eV": -12.4, "upper_mark_eV": -11.2}, "Y 4d": {"electrons_per_atom": 1.0, "centre_eV": -5.97, "lower_mark_eV": -6.8, "upper_mark_eV": -4.9}, "Cr 3d": {"electrons_per_atom": 4.3, "centre_eV": -1.44, "lower_mark_eV": -6.1, "upper_mark_eV": -0.2}, "F 2p": {"electrons_per_atom": 5.6, "centre_eV": -5.32, "lower_mark_eV": -6.7, "upper_mark_eV": -4.3}}, "shares_within_0.3_eV_of_the_valence_band_top_percent": {"Cr 3d": 84, "F 2p": 10, "the rest": 5}, "shares_within_0.3_eV_of_the_conduction_band_bottom_percent": {"Cr 3d": 80, "F 2p": 11, "Ba 5d": 1, "the rest": 7}, "shares_of_the_highest_filled_state_percent": {"Cr 3d": 84, "F 2p": 11, "the rest": 5}, "shares_of_the_lowest_empty_state_percent": {"Cr 3d": 80, "F 2p": 9, "Ba 5d": 2, "the rest": 9}, "other_spins_edge_below_the_valence_band_top_eV": 3.91, "other_spins_edge_above_the_conduction_band_bottom_eV": 1.11, "top_and_bottom_have_opposite_spins": false}, "structure": {"cell": {"a": 7.826, "c": 13.27}, "sites": [["Ba", "3a", -0.012, 0.1358, 0], ["Ba", "3a", 0.5055, 0.1896, 0.7978], ["Y", "3a", 0.1995, 0.5611, 0.2356], ["Cr", "3a", 0.0331, 0.3791, 0.7339], ["Cr", "3a", 0.3378, 0.2865, 0.5664], ["F", "3a", -0.0273, 0.3832, 0.1296], ["F", "3a", 0.0385, 0.2785, 0.3124], ["F", "3a", 0.0929, 0.5163, 0.6011], ["F", "3a", 0.0695, 0.1547, 0.5124], ["F", "3a", 0.062, 0.791, 0.0382], ["F", "3a", 0.1211, 0.4689, 0.8916], ["F", "3a", 0.257, 0.6439, 0.4118], ["F", "3a", 0.2905, 0.1655, 0.1423], ["F", "3a", 0.3682, 0.3349, 0.9413], ["F", "3a", 0.4691, 0.371, 0.4293], ["F", "3a", 0.599, 0.3596, 0.6188]], "relaxed_in": "r²SCAN+U (U = 1 eV on Cr)", "starting_structure": "a calculated one from the Materials Project"}, "ground_state": {"method": "r²SCAN+U", "program": "our DFT code", "energy_above_hull_meV_per_atom": 89, "magnetic_order": "ferromagnetic", "kind_of_order_is_decided_in_this_method": false}, "notes_on_the_results": {"notes": ["The highest energy at which Ba 5p holds most of the states is −12.15 eV, and the next band begins 4.55 eV above that.", "The remaining notes are on the crystal's structure and ground state.", "The crystal's relaxation moved far from the starting structure.", "The lowest calculated mixture of competing phases rests on the fitted energy of Cr, with which that metal's compounds are usually off by 0.1 eV for each of its atoms, and seldom by over 0.3. Alloys and other metal-rich compounds of Cr are left out in r²SCAN+U, and one of them might lower the mixture.", "The magnetic order is undecided, since the lowest states are too close to rank with confidence.", "The electrons with a U may settle in several states, and this is the lowest that a search found in this cell."]}, "run_times": {"this_property": ["Our DFT code, r²SCAN+U single point with density of states, 2 runs (48 atoms, 48 k-points, 320-point k-mesh for the density of states, spin-polarised): 6.9 to 8.8 min each on 16 vCPUs (AMD EPYC).", "Of these, the runs added for the analysis of the shells (methods run: r²SCAN+U) used 2.4 vCPU-hours.", "Of these, the runs added for the analysis of the band edges (methods run: r²SCAN+U) used 1.8 vCPU-hours.", "A calculation may also rest on runs that weren't added for it."]}}